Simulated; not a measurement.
{"formula": "Cu2InGaTe4", "space_group": "I-4", "property": "Raman spectrum", "method": {"name": "harmonic modes at Γ, from force constants by displacements in r²SCAN+rVV10, and Born charges and Raman tensors by perturbation theory in r²SCAN, with Placzek's formula for a powder's areas at 532 nm and 300 K, off resonance", "program": "Our DFT code, with our own scripts for the modes, their symmetries and their areas", "known_error": "In our tests on 40 insulators, half of 110 measured Raman lines were met within 1.4%, and nine in ten within 7%."}, "notes": ["Strongest means of largest area. Widths aren't calculated, and a narrow line may stand taller.", "Only a few kinds of bond are examined in naming a mode's motion, so it may also stretch others.", "Copper's filled 3d levels lie too high in r²SCAN, which often makes the gap far too narrow, so the electrons' response may be several times too large.", "Stability away from Γ wasn't calculated.", "The values leave out spin–orbit coupling.", "The remaining notes are on the crystal's structure and ground state.", "r²SCAN+rVV10 puts Cu's and Ag's filled d levels too high, so such a compound's gap is typically 0.6 to 1.1 eV too narrow, and can close.", "With spin–orbit coupling a gap in r²SCAN+rVV10 is usually too narrow, so it needn't be nearer the real one than the gap without."], "caution": "Some of these results are doubtful; see the notes after them.", "values": {"lines_allowed_by_symmetry": 15, "strongest_line_cm-1": null, "strongest_line_percent_of_area": null, "strongest_line_efficiency_1e-9_per_cm_per_sr": null, "total_efficiency_1e-9_per_cm_per_sr": null, "lines": [{"frequency_cm-1": 53, "symmetry": "E", "area_percent_of_strongest": null, "kinetic_energy_and_motion": "Te 52%, Cu 23%, In 19%"}, {"frequency_cm-1": 67, "symmetry": "B", "area_percent_of_strongest": null, "kinetic_energy_and_motion": "Te 43%, In 29%, Cu 25%"}, {"frequency_cm-1": 70, "symmetry": "E", "area_percent_of_strongest": null, "kinetic_energy_and_motion": "Te 53%, Cu 23%"}, {"frequency_cm-1": 77, "symmetry": "B", "area_percent_of_strongest": null, "kinetic_energy_and_motion": "Te 49%, Cu 27%, Ga 18%"}, {"frequency_cm-1": 131, "symmetry": "A", "area_percent_of_strongest": null, "kinetic_energy_and_motion": "Te 100%"}, {"frequency_cm-1": 135, "symmetry": "A", "area_percent_of_strongest": null, "kinetic_energy_and_motion": "Te 100%"}, {"frequency_cm-1": 143, "symmetry": "E", "area_percent_of_strongest": null, "kinetic_energy_and_motion": "Cu 79%; stretches Cu–Te"}, {"frequency_cm-1": 146, "symmetry": "A", "area_percent_of_strongest": null, "kinetic_energy_and_motion": "Te 100%"}, {"frequency_cm-1": 155, "symmetry": "B", "area_percent_of_strongest": null, "kinetic_energy_and_motion": "Cu 68%, Te 16%; stretches Cu–Te"}, {"frequency_cm-1": 169, "symmetry": "E", "area_percent_of_strongest": null, "kinetic_energy_and_motion": "Cu 52%, Te 45%; stretches Cu–Te"}, {"frequency_cm-1": 170, "symmetry": "B", "area_percent_of_strongest": null, "kinetic_energy_and_motion": "Te 40%, Cu 38%, In 22%; stretches Cu–Te"}, {"frequency_cm-1": 174, "symmetry": "E", "area_percent_of_strongest": null, "kinetic_energy_and_motion": "Te 50%, In 44%"}, {"frequency_cm-1": 184, "symmetry": "B", "area_percent_of_strongest": null, "kinetic_energy_and_motion": "Te 56%, Cu 25%; stretches Cu–Te"}, {"frequency_cm-1": 198, "symmetry": "B", "area_percent_of_strongest": null, "kinetic_energy_and_motion": "Ga 61%, Te 34%; stretches Ga–Te"}, {"frequency_cm-1": 199, "symmetry": "E", "area_percent_of_strongest": null, "kinetic_energy_and_motion": "Ga 67%, Te 31%; stretches Ga–Te"}], "optical_modes_by_where_symmetry_allows_them": {"Raman": "3A", "Raman and infrared": "6B + 6E"}, "mean_electronic_permittivity": 11.56}, "structure": {"cell": {"a": 6.096, "c": 12.202}, "sites": [["Cu", "2a", 0, 0, 0], ["Cu", "2c", 0, 0.5, 0.25], ["In", "2b", 0, 0, 0.5], ["Ga", "2d", 0, 0.5, 0.75], ["Te", "8g", 0.2273, 0.2377, 0.1299]], "relaxed_in": "r²SCAN+rVV10", "starting_structure": "a calculated one from the Materials Project"}, "ground_state": {"method": "r²SCAN+rVV10", "program": "our DFT code", "energy_above_hull_meV_per_atom": 4, "magnetic_order": "none"}, "repeats": [{"of": "the Raman spectrum", "report": ["Where the record gives no value, any figure that this repeat has for it isn't a value either.", "The force constants were calculated again, by displacements in VASP with r²SCAN+rVV10, on the first calculation's structure, with no atom relaxed again. The highest mode lies at 200 cm⁻¹."], "run_times": {"this_calculation": ["Our DFT code, r²SCAN+rVV10 finite-difference Γ-point phonons with their ground state (8 atoms, 800 k-points): 5.9 min on 16 vCPUs (AMD EPYC)."]}}], "notes_on_the_results": {"notes": ["In r²SCAN+rVV10 the least direct gap is only 0.64 eV, under our limit of 0.7 eV, below which a response of third order depends strongly on the gap, and may not be converged. So the lines' areas are unsettled, and nothing that rests on them counts as a value.", "By the unsettled areas, the line of largest area, at 131 cm⁻¹ and of symmetry A, has an efficiency of 20808 × 10⁻⁹ per cm and steradian, and 44% of the area of all the transverse lines. Together, they have 47529 × 10⁻⁹ per cm and steradian.", "In the vibration at 131 cm⁻¹, with the largest move of an atom taken as 0.1 Å, the first-order changes of length include +0.01 to +0.08 Å for Cu–Te (2.56 to 2.57 Å long) and −0.08 Å for Ga–Te (2.65 Å long).", "For the three strongest lines by the unsettled areas, the sites with at least 15% of the kinetic energy are: Te (100%) in the A line at 131 cm⁻¹; Te (100%) in the A line at 135 cm⁻¹; Te (53%) and Cu1 (18%) in the E line at 70 cm⁻¹. An element's sites are numbered in the structure's order.", "With a least direct gap of only 0.64 eV in r²SCAN+rVV10, the Raman strengths are rough, and in our test a gap of 1.2 eV gave ZnO the wrong strongest line. They grow fast as a gap narrows, so any error in the gap shows in them, and a laser of 2.33 eV that is near the real gap, or above it, gives other strengths, by resonance.", "Polar modes are given at their transverse frequencies, with only the Raman area that is scattered within about 15 cm⁻¹ of those. Their longitudinal and oblique waves scatter at other frequencies, up to 207 cm⁻¹, and are left out of the lines, the total and the shares."]}, "run_times": {"this_property": ["Our DFT code, r²SCAN+rVV10 finite-difference Γ-point phonons with their ground state (8 atoms, 200 k-points): 2.4 min on 16 vCPUs (AMD EPYC).", "Our DFT code, r²SCAN DFPT permittivity and Born charges with their ground state (8 atoms, 200 k-points, further k-points of its own for the field's response): 10 s on one H100 GPU.", "Our DFT code, r²SCAN DFPT Raman tensors and χ⁽²⁾ with their ground state (8 atoms, 4×4×4 k-mesh, 7×7×7 k-mesh for the density and further k-points of its own for the field's response): 31 min on 16 vCPUs (AMD EPYC).", "Together these used 8.9 vCPU-hours and 10 s of an H100."]}}